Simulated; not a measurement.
{"formula": "LaSn4", "space_group": "Imma", "property": "electric field gradients and quadrupole couplings", "method": {"name": "r²SCAN", "program": "dft", "known_error": "In our tests on 74 crystals, 83 quadrupole couplings of various elements lay typically 10% from the measured ones, and within 25% four times in five, though small ones can be far off."}, "notes": ["The gradients are for atoms at rest. Vzz is the tensor's principal value of largest size. A coupling is the size of eQVzz/h, for the isotope's tabulated quadrupole moment Q (Stone, IAEA, INDC(NDS)-0833, 2021). A site's number counts its element's sites in the structure's order.", "Spin–orbit coupling is left out, which can move the gradients at and beside Sn. In our tests it moved some heavy elements' by next to nothing, and Bi's in Bi₂Se₃ by over half.", "The remaining notes are on the crystal's structure and ground state.", "r²SCAN puts grey tin, the reference for Sn, about 0.1 eV per atom too far below white tin, the metal (against the real difference in Mehl et al., arXiv:2010.07168). So a metal's formation energy can be about 0.1 eV too high for each Sn atom, as our fit to measured intermetallics also finds, with a wide scatter. That changes its energy above the hull only where elemental Sn is a competing phase."], "caution": "Some of these results are doubtful; see the notes after them.", "values": {"sites": {"La": {"Vzz_1e21_V_per_m2": 5.79, "asymmetry": 0.53, "Vzz_axis": "along c (towards a neighbouring Sn)", "isotope": "139La", "quadrupole_coupling_size_MHz": 28.9, "highest_NQR_line_MHz": 6.0}, "Sn1": {"Vzz_1e21_V_per_m2": 17.7, "asymmetry": 0.04}, "Sn2": {"Vzz_1e21_V_per_m2": -15.7, "asymmetry": 0.69}, "Sn3": {"Vzz_1e21_V_per_m2": 10.2, "asymmetry": 0.47}}}, "structure": {"cell": {"a": 4.684, "b": 6.706, "c": 17.889}, "sites": [["La", "4e", 0, 0.25, 0.4006], ["Sn", "4a", 0, 0, 0], ["Sn", "4e", 0, 0.25, 0.5944], ["Sn", "8h", 0, 0.0281, 0.8065]], "relaxed_in": "r²SCAN", "starting_structure": "a calculated one from the Alexandria database"}, "ground_state": {"method": "r²SCAN", "program": "dft", "energy_above_hull_meV_per_atom": 61, "magnetic_order": "none"}, "notes_on_the_results": {"notes": ["At Sn1, Sn2 and Sn3, a coarser mesh of k-points may change the gradient by up to a quarter, or by 0.04 × 10²¹ V/m² where it is small."]}, "run_times": {"this_property": ["r²SCAN single point with electric field gradients, 2 runs (10 atoms): 19 s (768 k-points) and 25 s (1,600 k-points) on 16 vCPUs (AMD EPYC)."]}}